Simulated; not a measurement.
{"formula": "Cu2Fe2Ge4O13", "space_group": "P2_1/m", "property": "surface energy and band edges", "of": {"face": "(0 0 1)", "termination": "2 O, with Ge at 0.10 Å beneath it as cut"}, "method": {"name": "r²SCAN+U (U = 2.5 eV on Fe) on a slab, with HSE06 for the band edges that are marked so", "program": "dft", "known_error": "Magnets with a gap are untested, and on ten faces of other crystals ionisation energies were on average 0.8 eV too low in r²SCAN and 0.4 eV off in HSE06, and up to 1.7 and 1.1 too low. No slab in those tests had a U."}, "notes": ["The slab was started in the crystal's magnetic order, and no other was tried at the face.", "The band edges are the crystal's own, and leave out the face's states in the gap.", "The moments are sizes, for each element's outermost atoms, however deep those lie. Each is within a sphere whose radius is about 0.4 of its atom's shortest bond, so a change in that bond at the face changes the value by that alone.", "The cut parts a slightly buckled plane of atoms, and a face that ends in the whole plane can have very different values.", "With a U, the d or f electrons at a face may have several states, and no other was sought.", "The slab is bare and stoichiometric. A learned potential (PET-OMat) chose its cut and starting positions, from which r²SCAN+U relaxed it, with its middle held. A reconstruction may have been missed.", "The remaining notes are on the crystal's structure and ground state.", "r²SCAN binds monovalent Cu in oxides too weakly against divalent Cu and the metal, by about 0.1 eV for each Cu atom in our test against measurement. So it makes Cu₂O unstable against CuO and Cu, though the real one is stable.", "r²SCAN+U can choose the wrong magnetic order, or give one to a crystal that really has none."], "caution": "Some of these results are doubtful; see the notes after them.", "values": {"surface_energy_J_per_m2": 1.1, "ionisation_energy_eV": 8.3, "electron_affinity_eV": 6.33, "ionisation_energy_hse06_eV": 9.57, "electron_affinity_hse06_eV": 5.83, "gap_at_face_eV": 1.19, "filled_surface_states_above_valence_top_eV": 0.38, "empty_surface_states_below_conduction_bottom_eV": 0.39, "tensile_surface_stress_averaged_over_directions_N_per_m": -2.1, "outer_atoms_move_out_from_slab_middle_A": {"O": {"least": -0.64, "greatest": -0.22}}, "moment_within_spheres_of_topmost_atoms_μB": {"Fe": 3.67, "Cu": 0.67}, "their_moment_within_spheres_in_the_crystal_μB": {"Fe": 3.99, "Cu": 0.67}}, "structure": {"cell": {"a": 4.882, "b": 8.542, "c": 12.124, "beta": 96.1}, "sites": [["Cu", "4f", 0.0434, 0.0032, 0.1259], ["Fe", "4f", 0.0474, 0.5617, 0.3759], ["Ge", "2e", 0.3939, 0.25, 0.4882], ["Ge", "2e", 0.5078, 0.25, 0.7608], ["Ge", "2e", 0.598, 0.25, 0.0053], ["Ge", "2e", 0.6655, 0.25, 0.2524], ["O", "2e", 0.2072, 0.25, 0.6684], ["O", "2e", 0.3569, 0.25, 0.8878], ["O", "2e", 0.4305, 0.25, 0.347], ["O", "2e", 0.4376, 0.25, 0.1278], ["O", "2e", 0.7193, 0.25, 0.5651], ["O", "4f", 0.1317, 0.5797, 0.743], ["O", "4f", 0.2005, 0.5815, 0.997], ["O", "4f", 0.2081, 0.0748, 0.4966], ["O", "4f", 0.2839, 0.5836, 0.2471]], "relaxed_in": "r²SCAN+U (U = 2.5 eV on Fe)", "starting_structure": "a measured one from the Crystallography Open Database", "slab": {"atoms": 168, "thickness_A": 24.1, "surface_cell": {"a": 8.54, "b": 9.76, "gamma": 90.0}}}, "ground_state": {"method": "r²SCAN+U", "program": "dft", "energy_above_hull_meV_per_atom": 35, "magnetic_order": "antiferromagnetic"}, "notes_on_the_results": {"notes": ["Relaxing forms new Ge–O bonds of 1.90 Å in place of severed ones.", "It moves Ge atoms by up to 1.6 Å, so the values are of a face that has rearranged, and may no longer end as it was cut.", "The cut breaks 9.6 Fe–O (2.09 Å) and 4.8 Ge–O (1.75 Å) bonds per nm², besides 4.8 Ge–O (2.45 Å) contacts, for the two new faces together.", "The remaining notes are on the crystal's structure and ground state.", "The crystal has moments on Cu, which has no U, and in our tests on such compounds the gap in r²SCAN+U was typically a third of HSE06's."]}, "run_times": {"this_property": ["The learned potential PET-OMat, first guess at the structure, which DFT may not use (84 atoms): 12 s on 4 vCPUs (Intel Xeon).", "The learned potential PET-OMat, screening and relaxations of candidate slabs, 5 runs: from 13 s (at most 96 atoms) to 13 min (at most 200 atoms, 6 faces) on 16 vCPUs, summing to 26 min.", "r²SCAN+U relaxation in a fixed cell, 6 runs (4 k-points, spin-polarised, cell with vacuum): from 2.2 min (84 atoms, 7 steps) to 8.7 min (252 atoms, 6 steps) on 16 vCPUs (AMD EPYC), summing to 37 min.", "r²SCAN+U single point, 12 runs (spin-polarised): from 36 s (84 atoms, 18 k-points) to 7.3 min (252 atoms, 6 k-points, cell with vacuum) on 16 vCPUs (AMD EPYC), summing to 34 min.", "r²SCAN+U single point with band energies, 5 runs (spin-polarised): from 26 s (84 atoms, 4 k-points, bands at 1 k-point) to 18 min (252 atoms, 6 k-points, bands at 14 k-points, cell with vacuum) on 16 vCPUs (AMD EPYC), summing to 46 min.", "HSE06 single point with band energies (84 atoms, 6 k-points, bands at 1 k-point, spin-polarised): 2.7 min on 32 vCPUs (AMD EPYC).", "HSE06 single point, 3 runs (spin-polarised, cell with vacuum): from 5.3 min (84 atoms, 4 k-points) to 10 min (168 atoms, 2 k-points) on 16 vCPUs (AMD EPYC), summing to 25 min.", "Together these used 46 vCPU-hours.", "These runs were for 3 cuts of its faces together."]}}